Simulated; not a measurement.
{"formula": "CsNiUSe3", "space_group": "Cmcm", "property": "band gap", "method": {"name": "HSE06, without phonons or spin–orbit coupling", "program": "dft", "known_error": "We have no test on such magnets, and in our tests on four magnetic dioxides of actinides HSE06 missed the measured gap by 0.3 eV on average."}, "notes": ["HSE06's band edges were sought on its k-mesh, at points where the ground state's bands lie at or near their edges, and where its own levels pointed to a narrower gap. So a place that symmetry doesn't fix is usually taken from those bands, and is only rough.", "HSE06 can open a false gap in a magnetic chalcogenide, pnictide or intermetallic compound of V, Cr, Fe, Co or Ni that is really a metal, or make a real gap far too wide: in one of our tests three times the measured one.", "HSE06 with spin–orbit coupling isn't set up here for magnets.", "Spin–orbit coupling, which is left out, splits a partly filled f shell, and may change this gap markedly.", "Coordinates of k are in the reciprocal axes of the conventional cell.", "The remaining notes are on the crystal's structure and ground state.", "A partly filled 5f shell has several states in r²SCAN, and a calculation can end in one that is up to 0.1 eV per atom above the lowest, with another gap and another ranking of the magnetic orders.", "The ground state's moments on uranium are the spins alone, without the orbital moments that spin–orbit coupling brings. The real moments on uranium, and their order, may be quite different, or they may vanish.", "r²SCAN puts the filled 5f levels of uranium too high and the empty ones too low, which can close a gap, and then makes its magnetic order unreliable.", "Without a U, r²SCAN+rVV10 can turn an insulating sulfide or selenide with moments into a metal, as r²SCAN did GaV₄S₈ in our tests, though most such metals had no gap in HSE06 either.", "r²SCAN+rVV10 can give a metal moments that are too large, or that the real one lacks, and can choose the wrong order."], "caution": "The crystal's structure or ground state is in some doubt; see the notes after the results.", "structure": {"cell": {"a": 4.025, "b": 15.772, "c": 10.656}, "sites": [["Cs", "4c", 0, 0.2609, 0.25], ["Ni", "4c", 0, 0.5336, 0.25], ["U", "4a", 0, 0, 0], ["Se", "4c", 0, 0.9484, 0.25], ["Se", "8f", 0, 0.3812, 0.5632]], "relaxed_in": "r²SCAN+rVV10", "starting_structure": "a guess, made by putting other elements into another crystal's structure, and relaxing or resizing it with learned potentials"}, "values": {"band_gap_eV": 1.64, "gap_type": "direct", "valence_top_at": "near k = (0, 0.67, 0)", "conduction_bottom_at": "near k = (0, 0.67, 0)", "least_direct_gap_eV": 1.64, "band_gap_with_spin_orbit_eV": null}, "ground_state": {"method": "r²SCAN+rVV10", "program": "dft", "energy_above_hull_meV_per_atom": 0, "band_gap_eV": 0.0, "band_gap_with_spin_orbit_eV": 0.0, "magnetic_order": "ferrimagnetic", "kind_of_order_is_decided_in_this_method": false}, "notes_on_the_results": {"notes": ["Both edges belong to the majority spin.", "The valence bands are as high at the zone-boundary point k = (0, 1, 0), to within 0.01 eV.", "The structure was relaxed as a metal's, since r²SCAN+rVV10 leaves it no gap.", "The remaining notes are on the crystal's structure and ground state.", "The magnetic order is undecided, since the lowest states are too close to rank with confidence."]}, "run_times": {"this_property": ["HSE06 single point with band energies (12 atoms, 81 k-points, bands at 11 k-points, spin-polarised): 41 min on 16 vCPUs (AMD EPYC).", "HSE06 single point with band energies (12 atoms, 81 k-points, bands at 11 k-points, spin-polarised): 30 min on 32 vCPUs (Intel Xeon).", "PBEsol+U single point, 2 runs (12 atoms, 10 k-points, spin-polarised): 21 to 82 s each on 4 vCPUs (Intel Xeon).", "PBEsol+U search for the lowest filling of the orbitals (12 atoms, 10 k-points, spin-polarised, light settings): 3.6 min on 4 vCPUs (Intel Xeon).", "Together these used 27 vCPU-hours."]}}